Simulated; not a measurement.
{"formula": "Zn2V2O7", "space_group": "C2/m", "property": "Seebeck coefficient against doping and temperature", "of": {"carriers": "holes"}, "method": {"name": "Boltzmann equation at a constant relaxation time, on r²SCAN's bands with spin–orbit coupling", "program": "The DFT code and BoltzTraP2 26.3.1"}, "notes": ["BoltzTraP2 interpolated the bands from 362 k-points that symmetry leaves distinct, and misses further points near the edges by about 1 meV.", "Each mass is that of one parabolic band with as many holes and the same conductivity or Seebeck coefficient.", "The values without an axis are for grains of all orientations side by side. In so low a symmetry the axes are the conductivity's principal ones, which are found anew at each doping and temperature.", "While one sign of carrier conducts, the coefficient depends on how the relaxation time changes with energy, and not on its length. The second set of values has scattering in proportion to the density of states, which in doped crystals missed measurements by more, nearly always falling short, and sometimes had the wrong sign.", "Doping only moves the Fermi level in the static crystal's bands, which is crude at 10²¹ per cm³. Phonon drag and polarons are left out, and whether the crystal can be so doped or so heated isn't calculated.", "The remaining notes are on the crystal's structure and ground state.", "In our tests on thirteen oxides of pentavalent V, the gap in r²SCAN was from 13% narrower than the measured one to 30% wider, and more often wider."], "caution": "Some of these results are doubtful; see the notes after them.", "values": {"net_doping_per_cm3": [1e+18, 1e+19, 1e+20, 1e+21], "seebeck_coefficient_microvolt_per_K": {"300 K": [660, 463, 271, 115], "600 K": [761, 562, 366, 179], "900 K": [802, 604, 406, 211]}, "seebeck_coefficient_with_scattering_by_density_of_states_microvolt_per_K": {"300 K": [581, 384, 198, 53], "600 K": [685, 487, 292, 117], "900 K": [743, 545, 348, 161]}, "seebeck_coefficient_by_axis_microvolt_per_K": {"best conducting": {"300 K": [649, 451, 260, 101], "600 K": [738, 540, 343, 154], "900 K": [777, 579, 381, 185]}, "second": {"300 K": [671, 474, 285, 146], "600 K": [796, 598, 402, 214], "900 K": [833, 634, 436, 238]}, "third": {"300 K": [677, 479, 284, 111], "600 K": [762, 564, 366, 177], "900 K": [805, 607, 409, 214]}}, "conductivity_over_relaxation_time_1e18_per_ohm_m_s": {"300 K": [0.013, 0.13, 1.3, 13], "600 K": [0.012, 0.12, 1.2, 12], "900 K": [0.01, 0.1, 1.0, 9.7]}, "conductivity_over_relaxation_time_by_axis_1e18_per_ohm_m_s": {"best conducting": {"300 K": [0.022, 0.21, 2.1, 20], "600 K": [0.018, 0.17, 1.7, 15], "900 K": [0.013, 0.13, 1.3, 12]}, "second": {"300 K": [0.0091, 0.091, 0.92, 10], "600 K": [0.01, 0.1, 1.1, 11], "900 K": [0.01, 0.1, 1.0, 11]}, "third": {"300 K": [0.0087, 0.088, 0.91, 9.6], "600 K": [0.0086, 0.086, 0.86, 8.2], "900 K": [0.0074, 0.074, 0.74, 6.9]}}, "fermi_level_below_the_valence_band_top_eV": {"300 K": [-0.13, -0.07, 0.0, 0.1], "600 K": [-0.32, -0.2, -0.08, 0.06], "900 K": [-0.54, -0.36, -0.18, 0.02]}, "conductivity_mass_in_electron_masses": {"300 K": [2.1, 2.1, 2.1, 2.1], "600 K": [2.3, 2.3, 2.3, 2.4], "900 K": [2.7, 2.7, 2.7, 2.9]}, "seebeck_mass_in_electron_masses": {"300 K": [3.6, 3.7, 3.7, 4.3], "600 K": [4.0, 4.0, 4.0, 4.0], "900 K": [3.6, 3.7, 3.6, 3.5]}, "highest_power_factor_over_relaxation_time_1e10_W_per_m_K2_s": {"300 K": 18, "600 K": 37, "900 K": 43}, "doping_at_that_power_factor_per_cm3": {"300 K": 1e+21, "600 K": 1e+21, "900 K": 1e+21}, "seebeck_coefficient_at_that_power_factor_microvolt_per_K": {"300 K": 115, "600 K": 179, "900 K": 211}, "gap_of_these_bands_eV": 2.4}, "structure": {"cell": {"a": 6.576, "b": 8.436, "c": 4.98, "beta": 105.38}, "sites": [["Zn", "4g", 0, 0.3145, 0], ["V", "4i", 0.2353, 0, 0.4005], ["O", "2c", 0, 0, 0.5], ["O", "4i", 0.4223, 0, 0.7234], ["O", "8j", 0.2224, 0.1672, 0.2091]], "relaxed_in": "r²SCAN", "starting_structure": "a calculated one from the Materials Project"}, "ground_state": {"method": "r²SCAN", "program": "dft", "energy_above_hull_meV_per_atom": 23, "magnetic_order": "none"}, "notes_on_the_results": {"notes": ["The bands have a gap of 2.40 eV, against a gap of 2.40 eV without spin–orbit coupling.", "Within 0.3 eV of their top, the valence bands have maxima at the zone-boundary point k = (0, 0, 0.5) (one valley) and at Γ (one valley, 0.04 eV lower). Here k is in the reciprocal axes of the conventional cell. Valleys with a barrier of under 15 meV between them count as one.", "The highest power factor is sought among the dopings of 10¹⁷ to 10²¹ per cm³ that give the coefficient the carriers' own sign, and leave the Fermi level within 0.5 eV of the gap. At 300, 600 and 900 K it is still rising at one of those limits.", "The remaining notes are on the crystal's structure and ground state.", "The crystal lies 23 meV per atom above another structure of this formula, one from the Materials Project in space group C2/c."], "on_the_method": {"known_error": "In our only tests with gaps over 1 eV in r²SCAN, on three oxides and TiCoSb, whose gaps reach 2.2 eV, it fell short of all 14 measured coefficients, typically by a third."}}, "run_times": {"this_property": ["r²SCAN+SOC single point with band energies, 3 runs (11 atoms, 80 k-points): from 7 s (bands at 12 k-points) to 23 s (bands at 302 k-points) on 16 vCPUs (AMD EPYC), summing to 44 s.", "BoltzTraP2, band interpolation and Boltzmann transport (11 atoms, 10 bands, 362 irreducible k-points): 7 s on 4 vCPUs (AMD EPYC).", "BoltzTraP2, band interpolation and search for valleys (11 atoms, 10 bands, 362 irreducible k-points): 4 s on 4 vCPUs (AMD EPYC).", "Together these used 12 vCPU-minutes."]}}